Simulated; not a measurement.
{"formula": "RbTl4Br2Cl3", "space_group": "Immm", "property": "orbital make-up of the electronic states", "method": {"name": "r²SCAN+rVV10, with Löwdin's projections of the states", "program": "our DFT code", "known_error": "In our tests on 61 crystals, our DFT code and VASP agreed within 0.05 eV on a centre and 1 point on a share nine times in ten, but another choice of orbitals often changes a share by 10 to 60% of itself, and typically moves a centre by 0.1 eV, or by 0.3 for an early metal's d and 0.7 for a metal's p."}, "notes": ["Our DFT code projects the states on free atoms' orbitals, made orthogonal by Löwdin's method, and our own script averages over energy, so counts and shares are approximate.", "A shell's centre is the mean energy of the middle 80% of its filled states, over all its element's atoms, and its marks are the means around their 10% and 90% points. Its count includes its share of the bonds, so a formally empty shell has one too.", "Energies are from the valence-band top, and states are counted down to −17 eV. A shell may have gaps between its marks, so its centre is a mean and needn't be a level. Weight in a distant band can pull a mark far out, and the centre too.", "The shares of the highest filled and the lowest empty state are means over any states that are degenerate with them. Those within 0.3 eV can differ, since a flatter band nearby can outweigh that state.", "The rest of the states lies in shells that aren't named, such as most elements' outer s, or in no orbital, as between the atoms. Most metals' empty p shells aren't projected on, so their neighbours' counts and shares take in part of that weight.", "These states are calculated without spin–orbit coupling, which would split Br 4p, Rb 4p and Tl 6p.", "The remaining notes are on the crystal's structure and ground state.", "Without spin–orbit coupling, the gap in r²SCAN+rVV10 of a halide of Tl or Pb is typically about 10% too narrow.", "With spin–orbit coupling a gap in r²SCAN+rVV10 is usually too narrow, so it needn't be nearer the real one than the gap without."], "values": {"filled_shells": {"Rb 4p": {"electrons_per_atom": 6.0, "centre_eV": -9.76, "lower_mark_eV": -9.8, "upper_mark_eV": -9.7}, "Tl 6s": {"electrons_per_atom": 1.9, "centre_eV": -3.67, "lower_mark_eV": -4.9, "upper_mark_eV": -0.6}, "Tl 6p": {"electrons_per_atom": 0.8, "centre_eV": null, "lower_mark_eV": null, "upper_mark_eV": -1.5}, "Br 4p": {"electrons_per_atom": 5.4, "centre_eV": -1.85, "lower_mark_eV": -3.8, "upper_mark_eV": -0.6}, "Cl 3p": {"electrons_per_atom": 5.6, "centre_eV": -2.15, "lower_mark_eV": -3.4, "upper_mark_eV": -1.2}}, "shares_within_0.3_eV_of_the_valence_band_top_percent": {"Br 4p": 45, "Tl 6s": 34, "Cl 3p": 18, "Tl 6p": 2, "the rest": 1}, "shares_within_0.3_eV_of_the_conduction_band_bottom_percent": {"Tl 6p": 81, "Cl 3p": 2, "Br 4p": 1, "Tl 6s": 1, "the rest": 15}, "shares_of_the_highest_filled_state_percent": {"Br 4p": 40, "Tl 6s": 35, "Cl 3p": 23, "Tl 6p": 1, "the rest": 1}, "shares_of_the_lowest_empty_state_percent": {"Tl 6p": 81, "Cl 3p": 2, "the rest": 17}}, "structure": {"cell": {"a": 4.583, "b": 6.498, "c": 22.998}, "sites": [["Rb", "2a", 0, 0, 0], ["Tl", "4i", 0, 0, 0.1957], ["Tl", "4i", 0, 0, 0.4029], ["Br", "4j", 0.5, 0, 0.3003], ["Cl", "2d", 0.5, 0, 0.5], ["Cl", "4j", 0.5, 0, 0.0994]], "relaxed_in": "r²SCAN+rVV10", "starting_structure": "a calculated one, made by putting other elements into a structure from the Materials Project or the Crystallography Open Database and relaxing it with the learned potential PET-OMat"}, "ground_state": {"method": "r²SCAN+rVV10", "program": "our DFT code", "energy_above_hull_meV_per_atom": 32, "magnetic_order": "none"}, "notes_on_the_results": {"notes": ["Part of Tl 6p lies far down, among the s bands, which pull its lower mark down to −14.3 eV, and can pull its centre too, which comes out at −4.31 eV, so neither is given as a value.", "The highest energy at which Rb 4p holds most of the states is −9.66 eV, and the next band begins 4.45 eV above that."]}, "run_times": {"this_property": ["Our DFT code, r²SCAN+rVV10 single point with density of states (10 atoms, 6×6×6 k-mesh, 13×13×13 k-mesh for the density of states): 32 s on 16 vCPUs (AMD EPYC)."]}}